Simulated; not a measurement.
{"formula": "TbYO2(O2)", "space_group": "Cm", "property": "band gap", "method": {"name": "HSE06, without phonons or spin–orbit coupling", "program": "our DFT code", "known_error": "In our tests on crystals other than halides to which it gave 4 to 6 eV, HSE06 missed 14 measured band gaps by 0.4 eV on average, nearly always too narrow, and 28 edges of absorption by as much, either way."}, "notes": ["HSE06's band edges were sought on its k-mesh, at points where the ground state's bands lie at or near their edges, and where its own levels pointed to a narrower gap. So a place that symmetry doesn't fix is usually taken from those bands, and is only rough.", "Real 4f levels can lie within the gap, and absorb light below it.", "Coordinates of k are in the reciprocal axes of the conventional cell.", "The remaining notes are on the crystal's structure and ground state.", "Tb is calculated as trivalent, with its 4f electrons held in the core, so their moment and levels are left out. Its PAW file is pslibrary's, regenerated with an added f projector that was set by agreement with VASP."], "values": {"band_gap_eV": 5.67, "gap_type": "indirect", "valence_top_at": "zone-boundary point k = (0.5, 0.5, −0.5)", "conduction_bottom_at": "zone-boundary point k = (0, 0, 0.5)", "least_direct_gap_eV": 5.87, "least_direct_gap_at": "near k = (1, 0.28, −0.47)"}, "structure": {"cell": {"a": 6.576, "b": 3.817, "c": 6.231, "beta": 97.64}, "sites": [["Tb", "2a", 0, 0, 0], ["Y", "2a", 0.3875, 0, 0.4597], ["O", "2a", 0.0448, 0, 0.375], ["O", "2a", 0.343, 0, 0.0867], ["O", "2a", 0.6086, 0, 0.7948], ["O", "2a", 0.7798, 0, 0.6623]], "relaxed_in": "r²SCAN", "starting_structure": "a calculated one from the Open Quantum Materials Database"}, "ground_state": {"method": "r²SCAN", "program": "our DFT code", "energy_above_hull_meV_per_atom": 1, "band_gap_eV": 4.23, "magnetic_order_without_4f_moments": "none"}, "notes_on_the_results": {"notes": ["The remaining notes are on the crystal's structure and ground state.", "Tb's filled 4f level can really lie above the anions' bands, and narrow the gap greatly. Tb₂O₃'s measured optical gap is 3.8 eV (quoted by Gillen et al., arXiv:1208.0503), while in our test HSE06 gave 5.1 with Tb's 4f shell frozen."]}, "run_times": {"this_property": ["Our DFT code, HSE06 single point with band energies (6 atoms, 64 k-points, bands at 6 k-points): 18 s on 16 vCPUs (AMD EPYC)."]}}